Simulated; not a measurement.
{"formula": "Sr6IrPd", "space_group": "C2/m", "property": "orbital make-up of the electronic states", "method": {"name": "r²SCAN+rVV10, with Löwdin's projections of the states", "program": "our DFT code", "known_error": "In our tests on 61 crystals, our DFT code and VASP agreed within 0.05 eV on a centre and 1 point on a share nine times in ten, but another choice of orbitals often changes a share by 10 to 60% of itself, and typically moves a centre by 0.1 eV, or by 0.3 for an early metal's d and 0.7 for a metal's p."}, "notes": ["Our DFT code projects the states on free atoms' orbitals, made orthogonal by Löwdin's method, and our own script averages over energy, so counts and shares are approximate.", "A shell's centre is the mean energy of the middle 80% of its filled states, over all its element's atoms, and its marks are the means around their 10% and 90% points. Its count includes its share of the bonds, so a formally empty shell has one too.", "Energies are from the Fermi level, and states are counted down to −12 eV. A shell may have gaps between its marks, so its centre is a mean and needn't be a level. Weight in a distant band can pull a mark far out, and the centre too.", "Densities of states are of both spins, and are converged to about 5%, except beside narrow peaks and in dips. Those at the Fermi level are averaged over about 0.1 eV, so beside a steep edge they take in its tail.", "The rest of the states lies in shells that aren't named, such as most elements' outer s, or in no orbital, as between the atoms. Most metals' empty p shells aren't projected on, so their neighbours' counts and shares take in part of that weight.", "The empty d shell of Sr is projected on for the shares, and not for the counts.", "The d shell of Sr is wide enough to take in part of the neighbours' states, so its weight at the Fermi level can be too high.", "These states are calculated without spin–orbit coupling, which would split Ir 5d."], "structure": {"cell": {"a": 7.417, "b": 12.713, "c": 7.407, "beta": 107.28}, "sites": [["Sr", "4i", 0.2482, 0, 0.7574], ["Sr", "8j", 0.2398, 0.1574, 0.245], ["Ir", "2a", 0, 0, 0], ["Pd", "2d", 0, 0.5, 0.5]], "relaxed_in": "r²SCAN+rVV10", "starting_structure": "a calculated one from the Alexandria database"}, "values": {"filled_shells": {"Ir 5d": {"electrons_per_atom": 9.0, "centre_eV": -1.72, "lower_mark_eV": -1.9, "upper_mark_eV": -1.4}, "Pd 4d": {"electrons_per_atom": 9.8, "centre_eV": -2.82, "lower_mark_eV": -2.9, "upper_mark_eV": -2.7}}, "states_at_the_fermi_level_per_eV_per_atom": 0.54, "mean_states_per_eV_per_atom_in_ranges_from_the_fermi_level": {"−1.5 to 0 eV": 0.59, "−0.3 to 0 eV": 0.59, "0 to 0.3 eV": 0.55, "0 to 1.5 eV": 0.9}, "shares_at_the_fermi_level_percent": {"Sr 4d": 71, "Ir 5d": 3, "Pd 4d": 1, "the rest": 26}, "states_at_the_fermi_level_per_eV_per_atom_of_its_element": {"Sr 4d": 0.51, "Ir 5d": 0.12, "Pd 4d": 0.037}}, "ground_state": {"method": "r²SCAN+rVV10", "program": "our DFT code", "energy_above_hull_meV_per_atom": 36, "magnetic_order": "none"}, "notes_on_the_results": {"notes": ["Within 1.5 eV of the Fermi level the density of states, per eV and atom and averaged over about 0.1 eV, is highest (1.46) at +1.40 eV. Within 1.5 eV of the Fermi level it is lowest (0.42) at −1.15 eV."]}, "run_times": {"this_property": ["Our DFT code, r²SCAN+rVV10 single point with density of states, 2 runs (8 atoms, 180 k-points, 1,210-point k-mesh for the density of states): 29 to 48 s each on 16 vCPUs (AMD EPYC).", "Of these, the runs added for the analysis of the shells (methods run: r²SCAN+rVV10) used 13 vCPU-minutes.", "Of these, the runs added for the analysis of the Fermi level (methods run: r²SCAN+rVV10) used 7.7 vCPU-minutes.", "A calculation may also rest on runs that weren't added for it."]}}